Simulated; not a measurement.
{"formula": "Ga2Si2O7", "space_group": "P2_1/c", "property": "point defect", "of": {"defect": "Sn on Ga's site"}, "method": {"name": "HSE06 supercell at one k-point, with the atoms held where r²SCAN left them after a search in PBEsol, and corrected for its size", "program": "VASP 6.6.1, with our DFT code for the band gap and the permittivities, and pydefect 0.10.1 for the correction"}, "notes": ["Charges from +1 to −1 were calculated, in a supercell of 88 atoms whose images lie 9.9 Å apart. There, at one mean-value k-point, away from Γ, VASP relaxed eleven defect structures with PBEsol, and then, with r²SCAN, the best at each charge that the defect held. A relaxation stops, often at its first step in the second functional, once it is predicted to gain under 4 meV more in the first or 8 meV in the second, and that gain is counted. One that runs out of steps may have up to 50 meV left. The size correction (after Kumagai and Oba) uses a static permittivity of 6.6 to 10.4 by axis.", "Only the nearest neighbours are listed, so longer bonds may be left out.", "The remaining notes are on the crystal's structure and ground state.", "The gap in r²SCAN is typically 20 to 30% too narrow, by our tests."], "caution": "Some of these results are doubtful; see the notes after them.", "structure": {"cell": {"a": 4.74, "b": 9.414, "c": 5.525, "beta": 102.31}, "sites": [["Ga", "4e", 0.3486, 0.1823, 0.6462], ["Si", "4e", 0.152, 0.6014, 0.3321], ["O", "2a", 0, 0, 0], ["O", "4e", 0.1029, 0.2091, 0.3102], ["O", "4e", 0.2991, 0.5085, 0.1506], ["O", "4e", 0.4044, 0.7018, 0.502]], "relaxed_in": "r²SCAN", "starting_structure": "a calculated one from the Alexandria database"}, "values": {"host_band_gap_eV": 5.83, "stable_charges": [1, -1], "further_charges_may_be_stable": true, "transition_levels": [{"charges": "+1/-1", "above_valence_band_eV": 4.46, "below_conduction_band_eV": 1.37}]}, "ground_state": {"method": "r²SCAN", "program": "our DFT code", "energy_above_hull_meV_per_atom": 32, "magnetic_order": "none"}, "notes_on_the_results": {"notes": ["VASP then ran HSE06 on three of the defect's structures and on the perfect cell, with the atoms held. Those are the states that were stable in r²SCAN or might become so, and the hybrid hasn't tested any other charge. The valence-band top is the perfect cell's highest level, moved by r²SCAN's step from its k-point to the true top, and the gap of 5.8 eV is HSE06's by our DFT code.", "As the Fermi level rises through the gap, the defect's charge goes from +1 to −1. (+1/−1) lies 4.46 eV above the valence-band top and 1.37 eV below the conduction-band bottom. It takes more than one electron at once, but there the charge 0 lies 0.01 eV higher, so near that a negative U isn't shown.", "Counting from the valence-band top, the study from r²SCAN's energies, in the same gap, has (+1/0) at 4.43 eV; (0/−1) at 4.47 eV.", "At a charge of +1, it has 5 O at 1.94 to 2.09 Å, where Ga had 5 O at 1.81 to 2.05 Å. At a charge of −1, it has 6 O at 2.24 to 2.58 Å, where Ga had 5 O at 1.81 to 2.05 Å, and lies 0.5 Å off the site, and 2 O atoms have moved 0.7 Å away from the defect's site.", "HSE06 often makes so wide a gap too narrow, by a few tenths of an eV or, in the widest, by over 2 eV, so levels may lie further from one edge or both than is given, and one just inside the true gap may be missed.", "The remaining notes are on the crystal's structure and ground state.", "Learned potentials relaxed some other structures of this formula and put them higher, and DFT didn't calculate them, so one may still be lower."], "on_the_method": {"known_error": "Twenty donors' levels were 0.13 eV from measured ones on average, but the eight deeper than 0.1 eV were 0.3 off and the worst 1.2."}}, "run_times": {"this_property": ["Our DFT code, r²SCAN single point (22 atoms, 40 k-points): 8 s on 4 vCPUs (Intel Xeon 6975P-C).", "Our DFT code, HSE06 single point with band energies (22 atoms, 24 k-points, bands at 3 k-points): 76 s on 16 vCPUs (AMD EPYC).", "Our DFT code, r²SCAN single point with band energies (22 atoms, 90 k-points, bands at 4 k-points): 5 s on 16 vCPUs (AMD EPYC).", "Our DFT code, r²SCAN DFPT Γ-point phonons, permittivity and Born charges with their ground state (22 atoms, 40 k-points, further k-points of its own for the field's response): 28 s on 16 vCPUs (AMD EPYC).", "pydefect, finite-size charge corrections, 12 runs: 2 to 3 s each on 4 vCPUs, summing to 34 s.", "Its runs, timed or not, include those on the perfect crystal, and the semilocal search for the defect's structures."]}}